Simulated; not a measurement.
{"fragment": "SiH3SiHSiH3", "formula": "Si3H7", "covered_by": "PF3*, 7 in the cell, or 4.4 a nm²", "face": "MnP-type RhSi(011)", "about": "Part of a network of reactions for the thermal atomic layer deposition of RhSi on itself. The slab was cut from the crystal at rev-vdW-DF2's lattice (a = 5.570, b = 3.107, c = 6.393 Å), and is 7.0 Å thick, with its lowest 50% of atoms held and Si outermost. In rev-vdW-DF2 it had the lowest surface energy of 38 endings of 9 low-index faces that aren't polar, each in its smallest cell, at chemical potentials midway between those of the film's equilibria with its two neighbouring solids. In rev-vdW-DF2's tests of this slab with Cl, CO and an adatom, a finer k-mesh than the energies' moved an energy of adsorption by up to 0.02 eV (1.2%), and more held layers by 0.05 eV (3.8%), where the percentages are of those energies' mean size. The film is taken to be this form of the crystal, though it may grow in another, or be amorphous.", "method": "Plane-wave PAW DFT in our DFT code. rev-vdW-DF2 made the structures and vibrations, from starts that learned potentials proposed, and r²SCAN+rVV10, optB88-vdW and RPBE are single points on those structures. optB88-vdW is close kin to rev-vdW-DF2, so their agreement shows little. RPBE has no dispersion, so it binds large fragments too weakly, to the slab and to each other. A star marks what is adsorbed. Energies are electronic, with no zero-point energy unless they say so. PET-MAD ran with D3 dispersion. The slab is Rh48Si48, with its lowest 48 atoms held, in a cell of 1.58 nm² by 25 Å, with a dipole correction. Its k-mesh is 2×2 shifted for structures and 2×2 shifted for energies, which are extrapolated from a Gaussian smearing of 0.2 eV. Each energy had a search for lower electronic states. rev-vdW-DF2's also tested for a magnet, and the other methods have spin only where it found one. In a bond or a structure the slab's atoms are marked (s) and the layer's (l), and z is from the slab's highest atom under the layer alone. Atoms count as bonded within 1.22 times the sum of their covalent radii plus 0.1 Å, and hollows of different stacking aren't told apart. Wavenumbers are with the slab held still, so by the reduced mass the stretch of a bond to one of its atoms is too low, by up to about half where that atom is much the lighter. The layer is held still too, so the stretch of a heavy atom's bond to one of its light atoms can be several times too low. The layer's copies are spectators, and whatever the equation names is added to them. Every structure has that same count, which stay whole on the slab but are arranged anew, and its energy is taken against the layer alone, as its own search arranged it, which needn't be the lowest way. What is added can squeeze the spectators into the rest of a small cell, which can cost more than on a wide face at this coverage. Only a metal atom that is added, bare or in a complex, may bond to spectators, and not if one of its ligands is their like. Any other bond to one counts as another species, and so as another step. Whether such a layer would form, or last at a process's temperature, isn't tested here.", "the_layer_alone_in_rev-vdW-DF2": {"copies_by_their_bonds": {"P to 1 Rh": 7}}, "known_errors": ["Against 9 binding energies of H, O and small molecules on Ru, Rh and Ir, derived from measurements, the mean absolute error was 0.33 eV (29% of the mean size) in rev-vdW-DF2, 0.49 (43%) in r²SCAN+rVV10, 0.33 (29%) in optB88-vdW and 0.29 (25%) in RPBE. In rev-vdW-DF2, all of them were too strong. RPBE's error is mostly that of NH₃ and two alkanes, which it binds too weakly or not at all. In rev-vdW-DF2, 7 differences between them of over 0.2 eV (0.61 on average) were 25% off, and 100% had the right sign. So rev-vdW-DF2 missed our pass mark (0.2 eV and 25%, with differences under 50% off and 85% right in sign). Trends between faces are barely tested. No measured case had a halogen, a precursor or a large ligand, or was on Mo or a compound.", "That check is of clean faces. Among spectators only two values were checked, water's binding among O on Ru and CO's barrier to burning among O on Rh (with 0.44 of a layer, against the measured 0.5), and the mean absolute error was 0.18 eV (20% of the mean size) in rev-vdW-DF2, 0.33 (37%) in r²SCAN+rVV10, 0.18 (21%) in optB88-vdW and 0.27 (30%) in RPBE. These are too few for a pass.", "A lower arrangement may exist. A fragment that is no step's reactant has seldom had such a start.", "Of 161 random states and tops on covered faces, a search twice as long from another seed found one lower by over 0.1 eV for 29 (18%), by 1.12 eV at most, and only a higher one for 25. It found one for 1 of the 2 that had none.", "In 14 random cases with no spin in the narrower cells, VASP's r²SCAN+rVV10 gave the saddles' heights over their two ends within 0.008 eV of this program's on average (1.0% of their mean size), and 0.04 eV at worst."], "search": "The learned potential PET-MAD relaxed 64 starts, and then 48 changes to the lowest. One more had DFT's state on the clean face, held while the spectators settled. Some were set aside, as a spectator broke up (16 starts); a spectator rose out of contact with the slab (10 starts); it broke up (4 starts). Another learned potential relaxed the lowest again. DFT relaxed 6 of the proposed structures.", "reaction": "3 SiH4(g) → SiH3SiHSiH3* + 2.5 H2(g)", "its_energy_eV": {"covered": {"rev-vdW-DF2": 0.2, "r²SCAN+rVV10": 0.0, "optB88-vdW": 0.09, "RPBE": 1.92, "range": "1.92 eV, 348% of their mean size (0.20 eV without RPBE)", "signs": "too near zero to tell"}}, "in_rev-vdW-DF2": {"bonded": "Si to 1 Si", "bonded_on_the_clean_face": "Si to 1 Rh and 1 Si (×2); H to 1 Rh; Si to 2 Rh and 1 Si; H to 1 Si", "bonds_to_the_slab_Å": {"Si5–Si(s)": [2.41]}, "own_bonds_Å": {"Si1–H2": 1.49, "Si1–H3": 1.5, "Si1–H4": 1.49, "Si1–Si5": 2.37, "Si5–H6": 1.51, "Si5–Si7": 2.33, "Si7–H8": 1.49, "Si7–H9": 1.49, "Si7–H10": 1.55}, "bader_charge_e": 0.1, "bader_charges_e": {"Si1": 2.02, "Si5": 0.7, "Si7": 1.76}, "work_function_eV": {"the_layer_alone": 5.37, "with_it": 5.2}, "wavenumbers_cm-1": "75 85 113 131 155 162 204 216 401 431 433 466 487 493 541 645 682 832 853 897 917 929 946 1723 2048 2133 2154 2176 2182 2194", "to_the_nearest_spectators_Å": ["Si1–F(l) 2.87", "Si7–F(l) 2.95", "Si7–F(l) 3.12"], "structure_Å": "Si1 0.00 0.00 4.61; H2 -0.75 1.04 5.37; H3 1.31 -0.23 5.29; H4 -0.78 -1.27 4.61; Si5 0.58 0.94 2.51; H6 1.81 0.21 2.03; Si7 1.59 2.84 3.40; H8 0.73 3.72 4.24; H9 2.79 2.48 4.19; H10 2.09 3.67 2.18; Si(s) -0.51 1.21 0.37; F(l) -2.42 0.35 3.11; F(l) -0.34 4.83 2.36; F(l) 4.21 1.60 2.25"}, "doubts": ["Some of these results are doubtful; see the notes after them."], "notes_on_the_results": {"doubts": ["In rev-vdW-DF2 2 of 6 starts of SiH3SiHSiH3* didn't stay as they were. The lowest of those bonded to a spectator, or changed or pushed off one, 0.51 eV below the given state, which may be short-lived."]}, "run_times": ["a search for a fragment's layers with the learned potential PET-MAD (144 atoms): 4,945 s on 16 vCPUs (AMD EPYC).", "anneals by molecular dynamics, and relaxations with a learned potential, and not DFT (124 atoms): 67 s on one shared H100.", "relaxations with a learned potential, and not DFT, 2 runs (124 to 134 atoms): 1 to 2 s each on one shared H100.", "rev-vdW-DF2 relaxation of a slab in our DFT code, 11 runs (124 to 134 atoms): 109 to 475 s each on 16 vCPUs (AMD EPYC, Intel Xeon).", "rev-vdW-DF2 single point on a slab in our DFT code, with a search for lower electronic states, 3 runs (124 to 134 atoms): 97 to 423 s each on 16 vCPUs (AMD EPYC, Intel Xeon).", "a search for a fragment's poses with the learned potential PET-MAD (106 atoms): 403 s on 16 vCPUs (AMD EPYC).", "a search for a fragment's poses among spectators with the learned potential PET-MAD (134 atoms): 1,351 s on 16 vCPUs (Intel Xeon).", "a search for spectators' places around a held fragment with the learned potential PET-MAD (134 atoms): 276 s on 16 vCPUs (AMD EPYC).", "r²SCAN+rVV10 single point on a slab in our DFT code, with a search for lower electronic states, 2 runs (124 to 134 atoms): 162 to 180 s each on 16 vCPUs (AMD EPYC).", "optB88-vdW single point on a slab in our DFT code, with a search for lower electronic states, 2 runs (124 to 134 atoms): 53 to 60 s each on 16 vCPUs (AMD EPYC).", "RPBE single point on a slab in our DFT code, with a search for lower electronic states, 2 runs (124 to 134 atoms): 39 s each on 16 vCPUs (AMD EPYC).", "rev-vdW-DF2 force constants of an adsorbate by finite differences in our DFT code, 2 runs (134 atoms): 736 to 772 s each on 16 vCPUs (AMD EPYC)."]}